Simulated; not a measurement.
{"formula": "Ag4Zn5Sn", "space_group": "Immm", "property": "Bader charges", "method": {"name": "r²SCAN, with Bader's analysis of the density", "program": "our DFT code", "known_error": "In our tests on over 100 crystals, our DFT code's and VASP's mean charges of an element differed by 0.01 e in the median, and by about 0.3 e at most, in perchlorates, where our DFT code's match a calculation with all the electrons."}, "notes": ["Sites are numbered by element in the order of the structure's list, and are given only where an element's atoms differ by 0.05 e or more.", "A Bader charge is not an oxidation state: in a salt it's usually smaller, and in an alloy it also counts how the atoms share the space.", "Our own script averages the atoms' charges, and gives any maximum of the density on a bond between two like atoms of a non-metal or metalloid to those atoms.", "Electrons between the atoms, as in an electride, count as an atom's unless the density has a maximum there.", "The values leave out spin–orbit coupling.", "The remaining notes are on the crystal's structure and ground state.", "r²SCAN puts grey tin, the reference for Sn, about 0.1 eV per atom too far below white tin, the metal (against the real difference in Mehl et al., arXiv:2010.07168). So a metal's formation energy can be about 0.1 eV too high for each Sn atom, as our fit to measured intermetallics also finds, with a wide scatter. That changes its energy above the hull only where elemental Sn is a competing phase."], "structure": {"cell": {"a": 4.273, "b": 8.488, "c": 9.48}, "sites": [["Ag", "4g", 0, 0.2625, 0], ["Ag", "4i", 0, 0, 0.1895], ["Zn", "2b", 0, 0.5, 0.5], ["Zn", "8l", 0, 0.2885, 0.3131], ["Sn", "2c", 0.5, 0.5, 0]], "relaxed_in": "r²SCAN", "starting_structure": "a calculated one from the Alexandria database"}, "values": {"mean_charges_e": {"Ag": -0.22, "Zn": 0.15, "Sn": 0.13}, "charges_of_unlike_sites_e": {"Ag1": -0.19, "Ag2": -0.24, "Zn1": 0.1, "Zn2": 0.16}, "mean_basin_volumes_Å3": {"Ag": 19.1, "Zn": 14.3, "Sn": 24.2}}, "ground_state": {"method": "r²SCAN", "program": "our DFT code", "energy_above_hull_meV_per_atom": 79, "magnetic_order": "none"}, "run_times": {"this_property": ["Our DFT code, r²SCAN single point with Bader charges (10 atoms, 576 k-points): 41 s on 4 vCPUs (AMD EPYC)."]}}